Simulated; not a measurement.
{"material": "amorphous Si₅₀Li₂₅Sr₂₅ oxide", "nominal_atomic_percent": {"Li": 10.53, "O": 57.89, "Si": 21.05, "Sr": 10.53}, "how_its_cells_were_made": "The learned potential PET-MAD-S 1.6 cooled 6 melts of about 100 atoms (starting temperature 4000 to 4500 K) at 110 to 120 K/ps, with its pressure corrected to DFT's, to 45% of their starting temperature, and then to 300 K in a few ps. VASP, in r²SCAN+rVV10 without spin, then relaxed each glass's atoms and volume at 0 K. Springs kept the hot anions from pairing. So fast a quench leaves more disorder than a real glass has, and the composition may really crystallise or unmix.", "cell": "Number 4 of 6. One cell's values scatter about the glass's.", "atoms_in_the_cell": {"Li": 10, "O": 58, "Si": 21, "Sr": 11}, "structure": {"method": "A learned potential's quench, last relaxed in r²SCAN+rVV10 by our DFT code.", "cubic_cell_side_angstrom": 11.065, "positions_angstrom": {"Li": [[5.89, 1.08, 7.89], [0.45, 2.71, 0.57], [9.96, 10.11, 4.33], [8.21, 4.11, 5.78], [3.13, 5.81, 7.41], [8.44, 2.89, 1.16], [4.13, 5.28, 2.34], [6.1, 5.86, 1.02], [4.37, 5.71, 9.67], [0.91, 5.67, 10.18]], "O": [[0.56, 1.18, 2.13], [10.2, 5.84, 3.02], [2.93, 5.79, 4.01], [8.14, 5.03, 1.61], [7.43, 9.92, 2.6], [3.11, 4.27, 6.13], [8.49, 3.31, 10.41], [0.44, 10.38, 5.29], [7.49, 1.48, 8.85], [10.27, 3.56, 1.65], [1.65, 3.34, 4.1], [4.62, 4.8, 0.39], [5.04, 8.57, 0.03], [8.98, 0.59, 3.88], [6.92, 10.85, 6.68], [10.47, 0.24, 7.68], [0.85, 5.42, 5.61], [3.66, 1.68, 5.67], [9.91, 3.89, 6.65], [6.4, 4.27, 5.97], [2.68, 5.13, 9.12], [9.44, 10.9, 1.35], [2.3, 2.59, 8.01], [8.24, 3.76, 3.94], [0.76, 3.64, 9.95], [1.07, 7.81, 8.98], [3.01, 10.82, 0.74], [7.33, 1.42, 1.92], [0.6, 9.76, 0.94], [7.43, 9.65, 10.78], [0.06, 0.93, 10.62], [10.52, 6.13, 7.88], [4.67, 9.54, 6.72], [4.41, 2.36, 1.74], [2.15, 9.85, 3.12], [1.69, 9.95, 7.62], [4.81, 10.96, 9.02], [3.52, 8.66, 8.88], [10.3, 6.0, 0.35], [10.54, 8.73, 7.06], [6.89, 4.1, 8.63], [2.47, 7.5, 6.67], [4.82, 2.99, 7.65], [6.16, 8.62, 8.77], [5.57, 10.99, 4.37], [9.84, 8.3, 3.72], [7.75, 6.46, 3.74], [3.22, 2.77, 10.44], [4.88, 9.51, 2.39], [5.91, 4.67, 3.1], [6.23, 8.77, 4.78], [9.48, 8.05, 9.39], [7.09, 6.98, 10.81], [5.04, 5.75, 7.7], [5.84, 2.59, 10.6], [9.5, 6.29, 5.55], [5.03, 6.95, 2.23], [2.8, 8.19, 1.26]], "Si": [[7.48, 4.92, 3.13], [11.0, 0.25, 1.0], [2.22, 8.41, 7.94], [10.63, 7.73, 8.35], [2.26, 3.62, 9.38], [9.85, 5.08, 1.59], [2.13, 4.67, 4.83], [0.24, 10.23, 6.84], [5.76, 4.35, 7.44], [7.16, 2.81, 9.66], [3.43, 2.78, 6.78], [2.16, 9.7, 1.54], [6.51, 8.4, 10.39], [8.32, 0.28, 2.48], [6.07, 9.71, 3.43], [4.51, 3.21, 0.37], [5.87, 10.11, 5.79], [4.41, 8.18, 1.48], [10.52, 5.35, 6.42], [4.82, 9.49, 8.37], [9.33, 6.83, 4.02]], "Sr": [[8.6, 5.65, 9.63], [9.36, 8.4, 0.87], [5.53, 0.22, 0.43], [6.04, 2.42, 4.0], [2.68, 1.17, 3.38], [8.37, 10.27, 8.52], [1.38, 8.07, 4.5], [2.32, 0.37, 9.59], [10.17, 2.34, 8.72], [10.43, 2.56, 3.92], [5.21, 6.34, 4.95]]}}, "density": {"method": "The volume that VASP's r²SCAN+rVV10 gave after the learned potential's quench.", "known_error": "It was 4% from the measured density (root mean square) in 45 oxide glasses and dense films.", "g_per_cm3": 3.13}, "thermal_conductivity": {"method": "Calculated by the harmonic theory of Allen and Feldman, in r²SCAN+rVV10 without spin, by our plane-wave PAW DFT code. That relaxed the cell's atoms again at its volume, to 0.003 eV/Å, and found its force constants by perturbation theory, at 500 eV and Γ. They were interpolated to 4×4×4 wavevectors, with the long-ranged forces of the Born charges. A mode's diffusivity sums its couplings to the others by the heat flux, and we gave that sum's delta function a Gaussian's standard deviation of 1.3 meV, which is four spacings of the lower half of the modes. The modes have Bose–Einstein statistics, and the structure is frozen at every temperature. Anharmonicity, the long free paths of sound waves, any electrons' heat and a film's interfaces are left out.", "known_error": "It usually reads low, and it failed its check on films. For about 55 bulk oxide glasses at room temperature, it gave a median 0.8 of the measured value, and 0.65 to 1.1 for eight in ten. About a quarter of those were measured as diffusivities, which we multiplied by our own heat capacities. For 19 oxide and nitride films the median was 0.8 too, but that range was 0.5 to 1.6, and it predicted the changes between one laboratory's films no better than assuming none. In–Zn and In–Ga–Zn oxides read 0.45 to 0.75, and no oxide of Hf or Zr could be checked. Other temperatures are nearly unchecked, and the cold values can be much lower still, as Si₃N₄'s was at 100 K.", "at_300_k_w_per_m_k": 0.655, "along_x_y_and_z_at_300_k_w_per_m_k": [0.716, 0.569, 0.68], "by_temperature_w_per_m_k": {"100 K": 0.365, "150 K": 0.478, "200 K": 0.557, "250 K": 0.613, "300 K": 0.655, "400 K": 0.713, "500 K": 0.748, "600 K": 0.772}}, "dielectric_response": {"method": "Perturbation theory in r²SCAN+rVV10 by our DFT code, on a shifted 2×2×2 mesh, with the ions' part from the harmonic modes at Γ. One soft mode can dominate that part in a cell.", "known_error": "These weren't themselves checked against measurements. In 356 oxide cells both constants were a median 2% above those of a method in VASP, whose static constant erred by about 25% against measured oxides. That one was 1.6 to 1.8 times too high for five of nine films with much La or Zr, and only 0.4 to 0.6 of the four highest measured constants, those of Nb₂O₅, SrTa₂O₆, LaLuO₃ and a bismuth borate.", "electronic_dielectric_constant": 2.55, "static_dielectric_constant": 8.03, "mean_born_charges_e": {"Li": 1.03, "O": -1.71, "Si": 2.95, "Sr": 2.43}}, "run_times": ["r²SCAN+rVV10 relaxation, perturbation theory with a field and Allen–Feldman sums in our DFT code (100 atoms): 461 s on 16 vCPUs (AMD EPYC)."]}